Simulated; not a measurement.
{"material": "amorphous Hf₄₀Sc₃₆Zr₂₄ oxide", "family": "amorphous high-κ oxides", "design": {"base": "Zr", "second": "Hf", "second_percent": 40, "third": "Sc", "third_percent": 36, "fourth": null, "fourth_percent": 0, "nitrogen": 0}, "nominal_atomic_percent": {"Hf": 14.18, "O": 64.54, "Sc": 12.77, "Zr": 8.51}, "method": "One cell of this glass, which learned potentials quenched from the melt and DFT then relaxed. One cell's values scatter about the glass's. Springs kept the hot anions from pairing. So fast a quench leaves more disorder than a real glass has, and the composition may really crystallise or unmix. VASP then calculated the cells in r²SCAN+rVV10 at one k-point, without spin. A cell counts as relaxed if no force is over 0.15 eV/Å. A learned potential proposes how the ions follow a strain or a field, and directions in which it slides are pinned. That can leave one cell's modulus a fifth too high. The moduli are Voigt's averages, an upper bound. Neighbours are counted within 1.32 times the cation's usual distance to its three nearest anions, and their means are over the cations. The mean bond length averages each kind of bond's median. The formation energy is from the elements' crystals and molecules, whose runs had their own cutoff and k-meshes, with no correction. The electrons' responses are plain r²SCAN's. The spectrum is of independent electrons on a finer mesh, with the empty bands raised by HSE06's shift. Tauc's line is fitted where α is 30,000 to 200,000 per cm, and no gap is given where it ends well below the cells' lowest transitions. The index is at 633 nm, from ε∞ in a finite field, with that spectrum's dispersion.", "check_against_measurements": {"summary": "Against measurements on dense films and bulk glasses of oxides and oxynitrides, this method's mean error, and its root-mean-square error in a change, were: density 1% low and 5% (45 cases); Young's modulus 18% low and 21% (29 cases); index 1% high and 3% (34 cases); dielectric constant κ 3% low and 37% (76 cases); Tauc gap 13% low and 23% (31 cases, and 1 with no value). Over amorphous materials of all sorts, they were 1% high and 2% for 50 bond lengths, and 1% high and 13% for 53 coordination numbers. No formation energy or thermal conductivity was compared.", "properties": {"density": {"bar": "met", "least_change_taken_as_resolved": "12%"}, "Young's modulus": {"bar": "missed, with an error in a change of 21% (23% among films), against a bar of 11% and 64% for predicting no change", "least_change_taken_as_resolved": "26%"}, "refractive index": {"bar": "missed, with an error in a change of 4.1% among films, against a bar of 3.5% and 19% for predicting no change", "least_change_taken_as_resolved": "7%"}, "dielectric constant κ": {"bar": "missed, with an error in a change of 37% (45% among films), against a bar of 15% and 90% for predicting no change", "least_change_taken_as_resolved": "57%"}, "Tauc gap": {"bar": "missed, with an error in a change of 23%, against a bar of 9% and 39% for predicting no change", "least_change_taken_as_resolved": "26%"}, "mean bond length": {"bar": "missed, with an error in a change of 2.7% among films, against a bar of 2% and 22% for predicting no change", "least_change_taken_as_resolved": "4%"}, "mean coordination number": {"bar": "missed, with an error in a change of 13% (15% among films), against a bar of 10% and 69% for predicting no change", "least_change_taken_as_resolved": "17%"}}}, "atoms_in_the_cell": {"Hf": 14, "O": 62, "Sc": 12, "Zr": 8}, "density_g_per_cm3": 6.925, "youngs_modulus_gpa": 150.356, "mean_coordination": 6.5, "mean_bond_length_angstrom": 2.121, "formation_energy_ev_per_atom": -3.73, "static_dielectric_constant": 22.969, "refractive_index": 2.152, "tauc_gap_ev": 5.281, "bulk_modulus_gpa": 127.452, "shear_modulus_gpa": 57.679, "electronic_dielectric_constant": 4.484, "hse06_gap_between_levels_at_gamma_ev": 5.252, "failures": [], "structure_from_the_learned_potential": {"cubic_cell_side_angstrom": 10.456, "positions_angstrom": {"Hf": [[8.972, 10.009, 9.846], [2.065, 9.45, 9.21], [8.605, 6.957, 0.954], [1.755, 2.44, 7.269], [4.66, 1.801, 4.804], [9.387, 9.524, 3.364], [4.062, 7.014, 1.17], [1.481, 4.16, 0.989], [5.788, 4.535, 6.037], [5.879, 4.562, 2.402], [5.52, 9.245, 9.462], [6.349, 9.412, 2.145], [0.882, 6.288, 3.328], [7.615, 2.005, 7.908]], "O": [[10.099, 3.271, 1.068], [6.13, 0.448, 5.137], [8.396, 1.723, 9.821], [10.256, 2.452, 7.778], [10.262, 5.888, 1.591], [9.908, 7.608, 4.001], [6.338, 0.252, 7.986], [3.876, 8.519, 5.83], [5.498, 5.55, 0.625], [1.236, 7.8, 10.134], [9.496, 5.125, 4.452], [2.862, 5.708, 7.815], [6.227, 8.103, 7.898], [4.46, 6.053, 5.88], [0.446, 10.294, 10.123], [6.427, 8.115, 4.988], [6.085, 3.129, 4.224], [1.064, 4.089, 6.318], [5.515, 0.825, 2.406], [3.915, 7.835, 9.538], [2.07, 7.466, 2.262], [2.872, 5.449, 0.179], [3.514, 1.203, 6.425], [1.639, 8.211, 7.568], [1.362, 4.28, 3.082], [3.157, 1.288, 3.549], [10.102, 6.076, 7.579], [3.821, 9.965, 8.238], [2.035, 2.312, 1.41], [8.557, 7.853, 6.328], [7.077, 10.157, 0.277], [0.615, 0.064, 2.815], [9.605, 8.782, 1.331], [7.988, 0.271, 2.621], [4.765, 3.081, 1.2], [3.84, 3.587, 5.502], [4.858, 0.721, 10.209], [7.395, 3.098, 2.003], [2.837, 9.942, 0.679], [7.676, 5.423, 6.219], [8.476, 5.523, 10.003], [7.727, 5.643, 2.321], [8.622, 10.313, 5.085], [5.618, 5.384, 8.061], [0.637, 9.492, 5.469], [8.477, 8.042, 9.534], [1.643, 6.652, 5.129], [1.409, 0.399, 7.731], [6.194, 5.623, 4.219], [3.208, 2.882, 8.672], [1.165, 1.622, 5.4], [9.584, 2.41, 3.664], [0.777, 4.405, 9.515], [4.175, 5.808, 2.811], [4.605, 8.499, 2.695], [6.052, 2.771, 9.306], [8.219, 3.959, 8.042], [5.888, 8.068, 0.638], [7.747, 8.106, 2.803], [5.833, 2.593, 6.839], [8.769, 10.434, 7.809], [8.457, 2.302, 6.002]], "Sc": [[7.915, 6.395, 8.197], [4.397, 7.108, 7.587], [6.619, 1.809, 0.633], [4.699, 7.316, 4.304], [9.386, 3.649, 9.699], [9.107, 4.085, 2.556], [4.711, 4.381, 9.687], [1.167, 9.076, 1.395], [10.023, 0.661, 6.369], [7.649, 1.637, 4.073], [0.126, 7.646, 6.157], [2.675, 5.139, 5.862]], "Zr": [[7.102, 9.419, 6.358], [2.493, 9.821, 6.215], [3.741, 1.213, 1.474], [9.469, 4.14, 6.37], [4.636, 1.503, 8.229], [7.926, 6.676, 4.476], [1.073, 1.998, 3.39], [1.319, 6.249, 8.885]]}}, "structure_relaxed_by_dft": {"cubic_cell_side_angstrom": 10.451, "positions_angstrom": {"Hf": [[8.96, 9.997, 9.845], [2.058, 9.438, 9.204], [8.608, 6.959, 0.943], [1.738, 2.433, 7.298], [4.667, 1.801, 4.808], [9.373, 9.526, 3.354], [4.043, 7.021, 1.163], [1.482, 4.16, 0.985], [5.788, 4.531, 6.027], [5.873, 4.572, 2.39], [5.52, 9.244, 9.456], [6.339, 9.41, 2.151], [0.881, 6.286, 3.324], [7.612, 2.007, 7.896]], "O": [[10.097, 3.275, 1.07], [6.129, 0.445, 5.148], [8.393, 1.706, 9.817], [10.224, 2.44, 7.787], [10.265, 5.884, 1.582], [9.912, 7.61, 3.981], [6.339, 0.257, 7.99], [3.88, 8.511, 5.846], [5.49, 5.556, 0.616], [1.227, 7.794, 10.141], [9.502, 5.134, 4.448], [2.884, 5.69, 7.823], [6.213, 8.103, 7.884], [4.463, 6.051, 5.882], [0.442, 10.287, 10.108], [6.421, 8.119, 4.959], [6.092, 3.125, 4.218], [1.075, 4.08, 6.342], [5.507, 0.831, 2.414], [3.905, 7.832, 9.534], [2.073, 7.469, 2.258], [2.858, 5.461, 0.178], [3.512, 1.216, 6.429], [1.648, 8.187, 7.568], [1.351, 4.269, 3.085], [3.155, 1.299, 3.551], [10.096, 6.056, 7.57], [3.822, 9.963, 8.245], [2.034, 2.312, 1.412], [8.554, 7.845, 6.296], [7.074, 10.141, 0.285], [0.605, 0.069, 2.825], [9.597, 8.794, 1.315], [7.978, 0.286, 2.611], [4.769, 3.087, 1.192], [3.855, 3.591, 5.496], [4.869, 0.722, 10.211], [7.391, 3.108, 1.998], [2.836, 9.939, 0.674], [7.673, 5.414, 6.206], [8.475, 5.499, 10.006], [7.724, 5.659, 2.319], [8.617, 10.318, 5.071], [5.645, 5.382, 8.054], [0.628, 9.482, 5.479], [8.452, 8.027, 9.529], [1.652, 6.643, 5.126], [1.403, 0.389, 7.727], [6.182, 5.616, 4.212], [3.207, 2.87, 8.688], [1.16, 1.626, 5.415], [9.58, 2.416, 3.667], [0.786, 4.385, 9.506], [4.165, 5.805, 2.807], [4.595, 8.498, 2.696], [6.056, 2.768, 9.297], [8.207, 3.962, 8.038], [5.869, 8.07, 0.645], [7.754, 8.119, 2.79], [5.832, 2.589, 6.825], [8.762, 10.408, 7.802], [8.452, 2.304, 6.0]], "Sc": [[7.884, 6.335, 8.201], [4.385, 7.121, 7.574], [6.629, 1.804, 0.638], [4.681, 7.315, 4.304], [9.39, 3.624, 9.688], [9.102, 4.089, 2.551], [4.717, 4.378, 9.671], [1.167, 9.09, 1.399], [10.016, 0.653, 6.37], [7.656, 1.65, 4.075], [0.131, 7.632, 6.157], [2.681, 5.129, 5.863]], "Zr": [[7.102, 9.409, 6.349], [2.492, 9.824, 6.211], [3.742, 1.223, 1.464], [9.471, 4.149, 6.361], [4.642, 1.502, 8.226], [7.917, 6.678, 4.465], [1.084, 2.003, 3.401], [1.333, 6.242, 8.89]]}}, "run_times": ["melt and quench on the learned potential PET-MAD-S 1.6 (with VASP's single points, to correct its pressure), 6 runs (96 to 101 atoms): 6,217 to 8,061 s each on 4 vCPUs (AMD EPYC, Intel Xeon).", "r²SCAN+rVV10 relaxation in VASP, 6 runs (96 to 101 atoms): 359 to 2,119 s each on 16 vCPUs (AMD EPYC, Intel Xeon).", "r²SCAN response to a field in VASP, 4 runs (96 to 101 atoms): 1,337 to 3,682 s each on 16 vCPUs (AMD EPYC, Intel Xeon).", "r²SCAN+rVV10 force constants in VASP, 4 runs (96 to 101 atoms): 805 to 1,584 s each on 16 vCPUs (AMD EPYC, Intel Xeon).", "r²SCAN+rVV10 elastic constants in VASP, 6 runs (96 to 101 atoms): 1,259 to 3,743 s each on 16 vCPUs (AMD EPYC, Intel Xeon).", "HSE06 levels in VASP, 4 runs (96 to 101 atoms): 298 to 375 s each on 16 vCPUs (AMD EPYC, Intel Xeon).", "r²SCAN optical spectrum in VASP, 4 runs (96 to 101 atoms): 698 to 1,335 s each on 16 vCPUs (AMD EPYC, Intel Xeon)."]}